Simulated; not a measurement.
{"formula": "WMoSeS3", "space_group": "P-6m2", "property": "Pockels effect", "method": {"name": "r²SCAN perturbation theory for χ⁽²⁾, the Raman tensors and the Born charges, and r²SCAN+rVV10 finite displacements for the vibrations at Γ, in a clamped cell at 0 K and at low optical frequency", "program": "The DFT code, with our own scripts for combining those by Veithen, Gonze and Ghosez's formula", "known_error": "In our tests on three crystals whose gaps in r²SCAN are under 1.5 eV, CdSe's r was 0.9 times the measured one, GaAs's 1.4 times, and CuCl's had the wrong sign."}, "notes": ["r is in Voigt's notation, with x along a and z along c. Symmetry gives the entries that aren't listed, and all change sign in the inverted crystal.", "Each largest value is over all polarisations of the light and directions of the field. The field's sense, which isn't given, is the one that makes r positive, and its parts' signs follow that.", "A field E changes the refractive index n by −n³rE/2.", "The values leave out spin–orbit coupling."], "caution": "The crystal's structure or ground state is in some doubt; see the notes after the results.", "structure": {"cell": {"a": 3.201, "c": 25.282}, "sites": [["W", "2g", 0, 0, 0.2455], ["Mo", "1c", "1/3", "2/3", 0], ["Mo", "1d", "1/3", "2/3", 0.5], ["Se", "2g", 0, 0, 0.433], ["S", "2g", 0, 0, 0.0612], ["S", "2h", "1/3", "2/3", 0.1841], ["S", "2h", "1/3", "2/3", 0.3069]], "relaxed_in": "r²SCAN+rVV10", "starting_structure": "a calculated one from the Alexandria database"}, "values": {"largest_r_pm_per_V": 0.24, "largest_n3r_pm_per_V": 12.9, "largest_n3r_over_the_permittivity_along_the_field_pm_per_V": 0.91, "of_the_largest_r": {"light_polarised": "along a", "field": "at θ = 90° from z and φ = 90° from x", "electrons_part_pm_per_V": 0.27, "ions_part_pm_per_V": -0.03, "clamped_permittivity_along_the_field": 14.5, "vibrations_that_give_most": [{"frequency_cm-1": 379, "part_pm_per_V": -0.03, "kinetic_energy": "60% on S and 40% on Mo"}, {"frequency_cm-1": 295, "part_pm_per_V": -0.03, "kinetic_energy": "62% on Mo and 38% on Se"}, {"frequency_cm-1": 351, "part_pm_per_V": 0.03, "kinetic_energy": "74% on S and 26% on W"}]}, "of_the_largest_n3r_over_the_permittivity": {"light_polarised": "along a", "field": "at θ = 55° from z and φ = 90° from x", "refractive_index": 3.792, "r_pm_per_V": 0.19, "electrons_part_pm_per_V": 0.22, "ions_part_pm_per_V": -0.02, "clamped_permittivity_along_the_field": 11.7, "vibrations_that_give_most": [{"frequency_cm-1": 379, "part_pm_per_V": -0.02, "kinetic_energy": "60% on S and 40% on Mo"}, {"frequency_cm-1": 295, "part_pm_per_V": -0.02, "kinetic_energy": "62% on Mo and 38% on Se"}]}, "r_pm_per_V": {"r22": 0.24}, "electrons_parts_pm_per_V": {"r22": 0.27}, "ions_parts_pm_per_V": {"r22": -0.03}, "refractive_indices_for_light_polarised": {"across c": 3.792, "along c": 2.412}}, "ground_state": {"method": "r²SCAN+rVV10", "program": "dft", "energy_above_hull_meV_per_atom": 10, "magnetic_order": "none"}, "notes_on_the_results": {"notes": ["The electrons' response keeps r²SCAN's own gap, which is about 1.1 eV on its k-mesh, though a mesh can miss the band edges. The cell is clamped, as above its acoustic resonances, so the part that a piezoelectric strain adds is left out.", "The product n³r is largest for about the same light and field as r.", "The remaining notes are on the crystal's structure and ground state.", "The crystal's relaxation began in space group P3m1 with 12 atoms in the primitive cell, and ended within 0.03 Å of the higher symmetry of space group P-6m2.", "At its size, the gap in r²SCAN+rVV10 is typically 20 to 40% too narrow, by our tests, and can be under half the real one."]}, "run_times": {"this_property": ["r²SCAN DFPT Raman tensors and χ⁽²⁾ with their ground state (12 atoms, 49 k-points, 338-point k-mesh for the density and further k-points of its own for the field's response): 2.5 min on 16 vCPUs (Intel Xeon).", "r²SCAN+rVV10 finite-difference Γ-point phonons with their ground state (12 atoms, 200 k-points): 5.3 min on 16 vCPUs (Intel Xeon).", "r²SCAN DFPT permittivity and Born charges with their ground state (12 atoms, 200 k-points, further k-points of its own for the field's response): 70 s on 16 vCPUs (Intel Xeon).", "Together these used 2.4 vCPU-hours."]}}